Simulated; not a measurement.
{"step": "WOCl4* + H* → WOCl3* + HCl*", "covered_by": "H*, 9 in the cell, or 7.2 a nm²", "face": "tetragonal WSi₂(112)", "about": "Part of a network of reactions for the thermal atomic layer deposition of WSi2 on itself. The slab was cut from the crystal at rev-vdW-DF2's lattice (a = 3.226, c = 7.858 Å), and is 8.4 Å thick, with its lowest 57% of atoms held and Si outermost. In rev-vdW-DF2 it had the lowest surface energy of 19 endings of 9 low-index faces that aren't polar, each in its smallest cell, at chemical potentials midway between those of the film's equilibria with its two neighbouring solids. In rev-vdW-DF2's tests of this slab with Cl, CO and an adatom, a finer k-mesh than the energies' moved an energy of adsorption by up to 0.005 eV (0.3%), a wider cell (where the site was the same) by 0.04 eV (2.4%), and more held layers by 0.09 eV (5.5%), where the percentages are of those energies' mean size. Its outer atoms shift off their symmetric places, in patterns that lie within 0.02 eV a cell of one another. The film is taken to be this form of the crystal, though it may grow in another, or be amorphous.", "method": "Plane-wave PAW DFT in our DFT code. rev-vdW-DF2 made the structures and vibrations, from starts that learned potentials proposed, and r²SCAN+rVV10, optB88-vdW and RPBE are single points on those structures. optB88-vdW is close kin to rev-vdW-DF2, so their agreement shows little. RPBE has no dispersion, so it binds large fragments too weakly, to the slab and to each other. A star marks what is adsorbed. Energies are electronic, with no zero-point energy unless they say so. PET-MAD ran with D3 dispersion. The slab is W24Si60, with its lowest 48 atoms held, in a cell of 1.24 nm² by 25 Å, with a dipole correction. Its k-mesh is 2×2 shifted for structures and 3×3 for energies, which are extrapolated from a Gaussian smearing of 0.2 eV. Each energy had a search for lower electronic states. rev-vdW-DF2's also tested for a magnet, and the other methods have spin only where it found one. In a bond or a structure the slab's atoms are marked (s) and the layer's (l), and z is from the slab's highest atom under the layer alone. Atoms count as bonded within 1.22 times the sum of their covalent radii plus 0.1 Å, and hollows of different stacking aren't told apart. Wavenumbers are with the slab held still, so by the reduced mass the stretch of a bond to one of its atoms is too low, by up to about half where that atom is much the lighter. The layer is held still too, so the stretch of a heavy atom's bond to one of its light atoms can be several times too low. The layer's copies are spectators, and whatever the equation names is added to them. Every structure has that same count, which stay whole on the slab but are arranged anew, and its energy is taken against the layer alone, as its own search arranged it, which needn't be the lowest way. What is added can squeeze the spectators into the rest of a small cell, which can cost more than on a wide face at this coverage. Only a metal atom that is added, bare or in a complex, may bond to spectators, and not if one of its ligands is their like. Any other bond to one counts as another species, and so as another step. Whether such a layer would form, or last at a process's temperature, isn't tested here. Each reactant and product is at its lowest found, in a cell of its own with the whole layer. But WOCl4* was sought by landing the free molecule, so a lower form may lie behind a barrier. A path may pass through such a form, and the values still count from the given one.", "the_layer_alone_in_rev-vdW-DF2": {"copies_by_their_bonds": {"H to 1 Si": 6, "H to 1 W": 3}}, "search": "The learned potential PET-MAD began 36 scans and 80 guesses with the bonds half made, tried tops in 144 further arrangements of the spectators, and refined the lowest. A further search put DFT's top on the clean face among the spectators. DFT tried only the lowest few paths, and a lower one may exist. Moves between sites, of the spectators too, are taken to be faster than the step.", "known_errors": ["Against 15 barriers of small molecules on Ru, Rh, Ir and NiAl, derived from measurements (three are those of functionals that match molecular beams, one of them RPBE), the mean absolute error was 0.41 eV (46% of the mean size) in rev-vdW-DF2, 0.50 (55%) in r²SCAN+rVV10, 0.35 (39%) in optB88-vdW and 0.16 (18%) in RPBE. On average rev-vdW-DF2 put the 7 from the gas 0.56 eV (77%) too low, the 5 splittings on the surface 0.29 eV (31%) too low and the 3 recombinations 0.28 eV (22%) too high. In rev-vdW-DF2, 29 differences between them of over 0.2 eV (0.87 on average) were 58% off, and 86% had the right sign. So rev-vdW-DF2 missed our pass mark (0.2 eV and 25%, with differences under 50% off and 85% right in sign). RPBE met it. Trends between faces are barely tested. No measured case had a halogen, a precursor or a large ligand, or was on Mo or a silicide.", "In all 26 whole reactions that were checked against tabulated enthalpies (of metal halides, carbonyls and RuO₄), all four methods put the way from the gaseous precursor to the film too far uphill, by a mean 1.6 to 1.9 eV a molecule (47% to 57% of the mean size). Their spread doesn't show this error, and how it's shared among the steps is unknown.", "That check is of clean faces. Among spectators only two values were checked, water's binding among O on Ru and CO's barrier to burning among O on Rh (with 0.44 of a layer, against the measured 0.5), and the mean absolute error was 0.18 eV (20% of the mean size) in rev-vdW-DF2, 0.33 (37%) in r²SCAN+rVV10, 0.18 (21%) in optB88-vdW and 0.27 (30%) in RPBE. These are too few for a pass.", "A lower arrangement may exist. A fragment that is no step's reactant has seldom had such a start.", "Of 161 random states and tops on covered faces, a search twice as long from another seed found one lower by over 0.1 eV for 29 (18%), by 1.12 eV at most, and only a higher one for 25. It found one for 1 of the 2 that had none.", "In 14 random cases with no spin in the narrower cells, VASP's r²SCAN+rVV10 gave the saddles' heights over their two ends within 0.008 eV of this program's on average (1.0% of their mean size), and 0.04 eV at worst."], "outcome": "The top is a saddle that was converged on DFT's forces, with a negative curvature along its mode. DFT relaxations from its two sides gave the structures before and after it. Those could stop at 0.05 eV/Å, so either may be a shelf and no true minimum. It's the highest point of a path of several stages, not all of which DFT followed.", "top_above_the_reactants_eV": {"covered": {"rev-vdW-DF2": 2.03, "r²SCAN+rVV10": 2.21, "optB88-vdW": 2.14, "RPBE": 2.08, "range": "0.18 eV, 9% of their mean size (0.18 eV without RPBE)"}, "clean": {"r²SCAN+rVV10": 2.13, "optB88-vdW": 2.01, "RPBE": 1.99}}, "rise_of_the_top_from_the_clean_face_eV": {"r²SCAN+rVV10": 1.0, "optB88-vdW": 1.17, "RPBE": 1.33, "signs": "agree"}, "rates": {"about": "By transition-state theory, at kT/h over the highest in free energy of the top and the two sides, with no tunnelling, diffusion or count of equivalent paths. Where two fragments meet, a constant is per site, and is to be multiplied by both coverages. The adsorbate's atoms vibrate harmonically on a rigid slab, with imaginary modes and those under 50 cm⁻¹ raised to that, which understates the entropy of what is loosely bound. They leave out the layer's own vibrations and the entropy of its arrangements. The products apart have no energy here, so no rise to them is counted.", "°C": [200, 300, 400], "forward": {"rev-vdW-DF2_zero_point_change_to_the_top_eV": -0.12, "rev-vdW-DF2_prefactor_over_the_top_at_300_°C_per_s": "1.2e+13", "log10_rate_constant_per_s": {"rev-vdW-DF2": [-7.4, -3.7, -1.2], "r²SCAN+rVV10": [-9.2, -5.3, -2.5], "optB88-vdW": [-8.5, -4.7, -2.0], "RPBE": [-7.8, -4.1, -1.5], "range": [1.8, 1.6, 1.3], "range_without_RPBE": [1.8, 1.6, 1.3]}}}, "in_rev-vdW-DF2": {"apart": {"WOCl4*": "W to 1 Si and 1 W; Cl to 1 Si; O to 1 Si", "H*": "H to 1 Si"}, "along_the_path": {"before": {"eV_against_the_top_on_the_structures_mesh": -0.81, "parting_W1–Cl3_Å": 2.39, "forming_Cl3–H7_Å": 2.6, "bonded": "W to 1 Si; Cl to 1 Si (×2); H to 1 Si and 1 W"}, "top": {"eV_against_the_top_on_the_structures_mesh": 0.0, "parting_W1–Cl3_Å": 2.59, "forming_Cl3–H7_Å": 1.51, "bonded": "W to 1 Si and 1 W; Cl to 1 Si (×2)"}, "after": {"eV_against_the_top_on_the_structures_mesh": -1.3, "parting_W1–Cl3_Å": 4.26, "forming_Cl3–H7_Å": 1.31, "bonded": "W to 1 Si; Cl to 1 Si"}}, "at_the_top": {"bonds_to_the_slab_Å": {"W1–Si(s)": [2.59], "W1–W(s)": [3.41], "Cl4–Si(s)": [2.27], "Cl5–Si(s)": [2.43]}, "own_bonds_Å": {"W1–Cl2": 2.3, "W1–Cl3": 2.59, "W1–Cl4": 2.54, "W1–Cl5": 2.59, "W1–O6": 1.71, "Cl3–H7": 1.51}, "bader_charge_e": -0.76, "bader_charges_e": {"W1": 1.87, "Cl2": -0.51, "Cl3": -0.37, "Cl4": -0.62, "Cl5": -0.59, "O6": -0.74, "H7": 0.19}, "work_function_eV": {"the_layer_alone": 4.82, "with_it": 5.11}, "wavenumbers_cm-1": "302i 49 55 72 90 93 110 142 161 166 186 201 215 229 246 266 303 355 572 798 948", "to_the_nearest_spectators_Å": ["H7–H(l) 2.02", "Cl5–H(l) 2.71", "Cl2–H(l) 2.71"], "structure_Å": "W1 0.00 0.00 2.00; Cl2 -1.31 1.88 2.24; Cl3 -2.31 -1.11 2.37; Cl4 1.89 1.71 2.05; Cl5 2.15 -1.43 1.70; O6 0.31 -0.62 3.56; H7 -2.73 -1.40 0.95; W(s) 0.57 0.35 -1.35; Si(s) -0.39 -1.55 -0.04; Si(s) 2.44 1.67 -0.15; Si(s) 2.93 -0.66 -0.47; H(l) -2.61 -3.35 0.45; H(l) 3.68 -3.24 0.39; H(l) -2.78 3.23 0.42"}}, "notes": ["Past the top further bonds part, to give WOCl2* + HCl* + Cl*, so the path doesn't end at the equation's products."], "doubts": ["Some of these results are doubtful; see the notes after them."], "notes_on_the_results": {"doubts": ["In rev-vdW-DF2 1 of 5 starts of WOCl4* on the clean face didn't stay as they were. The lowest of those became WOCl2* + 2 Cl*, 1.57 eV below the given state, which may be short-lived.", "On the clean face, the new bond has already formed in the minimum before the top. DFT didn't follow the way there, so the barrier may be too low."]}, "run_times": ["a search for a fragment's layers with the learned potential PET-MAD (113 atoms): 2,451 s on 16 vCPUs (AMD EPYC).", "anneals by molecular dynamics, and relaxations with a learned potential, and not DFT (93 atoms): 118 s on one shared H100.", "relaxations with a learned potential, and not DFT (93 atoms): 2 s on one shared H100.", "rev-vdW-DF2 relaxation of a slab in our DFT code, 5 runs (93 atoms): 58 to 84 s each on 16 vCPUs (AMD EPYC, Intel Xeon).", "rev-vdW-DF2 single point on a slab in our DFT code, with a search for lower electronic states, 4 runs (93 to 100 atoms): 22 to 343 s each on 16 vCPUs (AMD EPYC, Intel Xeon).", "a search for a fragment's poses with the learned potential PET-MAD (90 atoms): 871 s on 16 vCPUs (AMD EPYC).", "a search for a step's saddles with the learned potential PET-MAD, 3 runs (91 to 100 atoms): 808 to 6,805 s each on 16 vCPUs (AMD EPYC, Intel Xeon).", "a search for a fragment's poses among spectators with the learned potential PET-MAD (99 atoms): 324 s on 16 vCPUs (Intel Xeon).", "rev-vdW-DF2 search for a saddle and its ends in our DFT code, with the learned potential PET-MAD choosing the steps (100 atoms): 857 s on 16 vCPUs (Intel Xeon).", "r²SCAN+rVV10 single point on a slab in our DFT code, with a search for lower electronic states, 2 runs (93 to 100 atoms): 100 to 152 s each on 16 vCPUs (AMD EPYC, Intel Xeon).", "optB88-vdW single point on a slab in our DFT code, with a search for lower electronic states, 2 runs (93 to 100 atoms): 29 to 87 s each on 16 vCPUs (AMD EPYC, Intel Xeon).", "RPBE single point on a slab in our DFT code, with a search for lower electronic states, 2 runs (93 to 100 atoms): 25 to 32 s each on 16 vCPUs (AMD EPYC).", "rev-vdW-DF2 force constants of an adsorbate by finite differences in our DFT code, 2 runs (100 atoms): 421 to 1,061 s each on 16 vCPUs (Intel Xeon)."]}